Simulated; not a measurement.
{"formula": "CuAu4Al", "space_group": "Cmmm", "property": "optical response and colour of a metal", "method": {"name": "r²SCAN", "program": "dft", "known_error": "In our tests on 21 metals, its reflectance near 633 nm missed the measured one by 4 percentage points in the median, but by 19 to 28 in copper, TiN and AuAl₂, and in an earlier test by 38 in VN."}, "notes": ["The spectrum is that of independent particles, without local fields or spin–orbit coupling. The free electrons' damping isn't calculated, but taken as 0.1 eV. The transitions between bands are smeared by 0.1 eV, and their lifetimes, which would smooth peaks and dips, are left out.", "A reflectance is a flat surface's at normal incidence, and the colour is that of its mirror reflection in daylight. They and ε are means over polarisations. The film is free-standing and has that mean ε, and the sunlight is AM1.5G. The sphere is far smaller than the wavelength, and a value for a range is a mean over photon energy.", "r²SCAN puts the filled d bands of Au too high, so any transitions from them begin too low, in a true metal by some tenths of an eV.", "The lowest plasmon is taken as the first energy at which ε₁ rises through zero with an ε₂ under 2, or under 5 if that zero is sharp."], "structure": {"cell": {"a": 4.065, "b": 25.225, "c": 4.01}, "sites": [["Cu", "4i", 0, 0.286, 0], ["Au", "2a", 0, 0, 0], ["Au", "2c", 0.5, 0, 0.5], ["Au", "4i", 0, 0.1324, 0], ["Au", "4j", 0, 0.2135, 0.5], ["Au", "4j", 0, 0.3671, 0.5], ["Al", "4j", 0, 0.0679, 0.5]], "relaxed_in": "r²SCAN", "starting_structure": "a calculated one from the Alexandria database"}, "values": {"unscreened_plasma_energy_of_free_electrons_eV": 7.62, "least_unscreened_plasma_energy_over_polarisations_eV": 7.14, "polarisation_of_plasmon_and_onset": "none, as they are those of the mean ε", "lowest_plasmon_eV": null, "interband_onset_eV": null, "reflectance_percent": {"450 nm": 62, "550 nm": 71, "633 nm": 84, "650 nm": 85}, "permittivity_at_633_nm": {"ε1": -16, "ε2": 6.4}, "interband_ε2": {"0.5 eV": 69, "0.75 eV": 43, "1 eV": 22, "1.25 eV": 13, "1.5 eV": 11, "2 eV": 5.6, "3 eV": 6.2, "5 eV": 4.5}, "plasmonic_quality_−ε1/ε2_at_633_nm": 2.5, "colour_CIELAB": {"L*": 88, "a*": 5, "b*": 9, "C*": 10}, "sunlight_absorbed_by_an_opaque_piece_percent": 19, "daylight_through_a_10_nm_film_percent": 40, "width_of_hyperbolic_range_eV": 0.0, "absorption_of_a_small_sphere_in_water_um2_per_um3": {"400 to 700 nm": 25, "700 to 1350 nm": 1.5}, "mean_interband_ε2_from_800_to_2500_nm": 27}, "ground_state": {"method": "r²SCAN", "program": "dft", "energy_above_hull_meV_per_atom": 62, "magnetic_order": "none"}, "notes_on_the_results": {"notes": ["The free electrons' plasma energy is 7.62 eV (7.9 along a, 7.1 along b and 7.8 along c). The mean ε₁ first rises through zero at 7.89 eV, but with an ε₂ of 3.0 that is too damped to count as a plasmon. With such a loss a zero counts only if its width is under a fifth of its energy, and this one's width is more than that energy. The mean ε has no plasmon up to 22 eV.", "Up to 8 eV, the mean ε₂ of the transitions between bands has a local peak of 7.7 at 2.6 eV. It is already over 1 at 0.3 eV, the lowest energy that is looked at, so no onset is given.", "The absorption of a small sphere of it in water has no strong, clear peak between 0.5 and 5 eV, but rises to 93 μm² per μm³ by 5 eV. The sphere's plasmon needs ε₁ near −3.5 and a small ε₂.", "From 7.77 eV to 8 eV, the highest that is looked at, ε₁ is negative for one polarisation and positive for another. But to count as hyperbolic it has to be larger in size than ε₂ in both, and no such range is 0.05 eV wide. Within that stretch it comes nearest at 7.94 eV, where ε is −0.05 + 3.0i along a, 0.04 + 2.9i along b and 0.05 + 3.0i along c."]}, "run_times": {"this_property": ["r²SCAN single point with independent-particle optics (12 atoms, 288 k-points, 72-point k-mesh for the optics, 164 bands, k·p interpolation between the k-points): 3.2 min on 4 vCPUs (AMD EPYC)."]}}